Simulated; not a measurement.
{"formula": "SrSe2", "space_group": "I4/mcm", "property": "Seebeck coefficient against doping and temperature", "of": {"carriers": "holes"}, "method": {"name": "Boltzmann equation at a constant relaxation time, on HSE06's bands with spin–orbit coupling, as our own script fitted them to its levels and r²SCAN's", "program": "The DFT code and BoltzTraP2 26.3.1", "known_error": "In our tests on 16 doped crystals with gaps under 1 eV in r²SCAN, it missed 66 measured coefficients by 20 μV/K in the median, and nine in ten by under 70."}, "notes": ["BoltzTraP2 interpolated the bands from 517 k-points that symmetry leaves distinct, and misses further points near the edges by about 1 meV.", "Each mass is that of one parabolic band with as many holes and the same conductivity or Seebeck coefficient.", "The values without an axis are for grains of all orientations side by side.", "While one sign of carrier conducts, the coefficient depends on how the relaxation time changes with energy, and not on its length. The second set of values has scattering in proportion to the density of states, which in doped crystals missed measurements by more, nearly always falling short, and sometimes had the wrong sign.", "The highest power factor is sought among the dopings of 10¹⁷ to 10²¹ per cm³ that give the coefficient the carriers' own sign, and leave the Fermi level within 0.5 eV of the gap.", "Doping only moves the Fermi level in the static crystal's bands, which is crude at 10²¹ per cm³. Phonon drag and polarons are left out, and whether the crystal can be so doped or so heated isn't calculated."], "caution": "Some of these results are doubtful; see the notes after them.", "structure": {"cell": {"a": 6.425, "c": 7.945}, "sites": [["Sr", "4a", 0, 0, 0.25], ["Se", "8h", 0.1321, 0.6321, 0]], "relaxed_in": "r²SCAN+rVV10", "starting_structure": "a calculated one from the Alexandria database"}, "values": {"net_doping_per_cm3": [1e+18, 1e+19, 1e+20, 1e+21], "seebeck_coefficient_microvolt_per_K": {"300 K": [423, 231, 81, 26], "600 K": [517, 321, 145, 50], "900 K": [576, 379, 194, 71]}, "seebeck_coefficient_with_scattering_by_density_of_states_microvolt_per_K": {"300 K": [371, 184, 48, 5], "600 K": [461, 266, 95, 15], "900 K": [513, 316, 133, 28]}, "seebeck_coefficient_by_axis_microvolt_per_K": {"a": {"300 K": [424, 232, 81, 28], "600 K": [518, 322, 146, 52], "900 K": [578, 381, 196, 74]}, "c": {"300 K": [419, 226, 74, -8], "600 K": [505, 309, 129, -6], "900 K": [552, 355, 165, 2]}}, "conductivity_over_relaxation_time_1e18_per_ohm_m_s": {"300 K": [0.062, 0.62, 5.8, 43], "600 K": [0.059, 0.59, 5.6, 42], "900 K": [0.055, 0.55, 5.3, 41]}, "conductivity_over_relaxation_time_by_axis_1e18_per_ohm_m_s": {"a": {"300 K": [0.086, 0.86, 8.1, 62], "600 K": [0.082, 0.82, 7.8, 61], "900 K": [0.078, 0.77, 7.5, 60]}, "c": {"300 K": [0.014, 0.14, 1.2, 4.4], "600 K": [0.013, 0.12, 1.1, 4.1], "900 K": [0.011, 0.11, 0.98, 3.8]}}, "undoped_seebeck_coefficient_microvolt_per_K": {"900 K": -67}, "undoped_seebeck_coefficient_with_scattering_by_density_of_states_microvolt_per_K": {"900 K": 631}, "undoped_seebeck_coefficient_by_axis_microvolt_per_K": {"a": {"900 K": -66}, "c": {"900 K": -78}}, "undoped_conductivity_over_relaxation_time_1e18_per_ohm_m_s": {"900 K": 0.0013}, "undoped_conductivity_over_relaxation_time_by_axis_1e18_per_ohm_m_s": {"a": {"900 K": 0.0019}, "c": {"900 K": 0.00027}}, "undoped_carriers_of_each_sign_per_cm3": {"900 K": 1.2e+16}, "fermi_level_below_the_valence_band_top_eV": {"300 K": [-0.06, 0.01, 0.12, 0.47], "600 K": [-0.18, -0.06, 0.1, 0.46], "900 K": [-0.32, -0.14, 0.07, 0.45]}, "conductivity_mass_in_electron_masses": {"300 K": [0.45, 0.46, 0.48, 0.66], "600 K": [0.48, 0.48, 0.5, 0.67], "900 K": [0.51, 0.51, 0.53, 0.68]}, "seebeck_mass_in_electron_masses": {"300 K": [0.58, 0.58, 0.61, 0.88], "600 K": [0.6, 0.6, 0.63, 0.84], "900 K": [0.63, 0.64, 0.66, 0.82]}, "highest_power_factor_over_relaxation_time_1e10_W_per_m_K2_s": {"300 K": 4.1, "600 K": 12, "900 K": 23}, "doping_at_that_power_factor_per_cm3": {"300 K": 4e+19, "600 K": 1e+20, "900 K": 4e+20}, "seebeck_coefficient_at_that_power_factor_microvolt_per_K": {"300 K": 128, "600 K": 126, "900 K": 112}, "gap_of_these_bands_eV": 1.47}, "ground_state": {"method": "r²SCAN+rVV10", "program": "dft", "energy_above_hull_meV_per_atom": 6, "magnetic_order": "none"}, "notes_on_the_results": {"notes": ["The bands are r²SCAN's, corrected by a fit to HSE06's own levels at 49 k-points. Near the edges the fit misses a point that is left out of it by about 1 meV, on average.", "The bands have a gap of 1.47 eV, against a gap of 0.96 eV in r²SCAN with spin–orbit coupling.", "Within 0.3 eV of their top, the valence bands have maxima at the zone-boundary point k = (0, 0, 1) (one valley). Here k is in the reciprocal axes of the conventional cell. Valleys with a barrier of under 15 meV between them count as one.", "The undoped values hang on the gap, and the coefficient above all on the assumption that electrons and holes have the same relaxation time. At 900 K the two sets disagree even in its sign, so the bands alone don't settle it. At 900 K they hold only for a perfect crystal, since a real one's defects can outnumber so few carriers. At 300 and 600 K the gap is too wide for the sums to give them.", "The remaining notes are on the crystal's structure and ground state.", "Learned potentials relaxed some other structures of this formula and put them higher, and DFT didn't calculate them, so one may still be lower.", "At its size, the gap in r²SCAN+rVV10 is typically 20 to 40% too narrow, by our tests, and can be under half the real one."]}, "run_times": {"this_property": ["r²SCAN single point, 2 runs (6 atoms): 5 s (75 k-points) and 5 s (6×6×6 k-mesh) on 4 vCPUs (AMD EPYC).", "r²SCAN single point with band energies, 3 runs (6 atoms, 75 k-points): from 6 s (bands at 27 k-points) to 9 s (bands at 40 k-points) on 4 vCPUs (AMD EPYC), summing to 24 s.", "r²SCAN+SOC single point with band energies, 5 runs (6 atoms, 75 k-points): from 8 s (bands at 30 k-points) to 24 s (bands at 149 k-points) on 16 vCPUs, summing to 64 s.", "r²SCAN+SOC single point with band energies, 4 runs (6 atoms, 75 k-points): from 12 s (bands at 2 k-points) to 41 s (bands at 27 k-points) on 4 vCPUs (Intel Xeon), summing to 1.7 min.", "Gaussian-process model of a hybrid's correction to the bands, 3 runs: 1 to 2 s each on 4 vCPUs (AMD EPYC), summing to 4 s.", "HSE06+SOC single point with band energies, 2 runs (6 atoms, 3×3×3 k-mesh, light settings): 43 s (bands at 19 k-points) and 51 s (bands at 24 k-points) on 16 vCPUs.", "BoltzTraP2, band interpolation and Boltzmann transport (6 atoms, 3 bands, 517 irreducible k-points): 17 s on 4 vCPUs (AMD EPYC).", "BoltzTraP2, band interpolation and search for valleys (6 atoms, 3 bands, 517 irreducible k-points): 13 s on 4 vCPUs (AMD EPYC).", "Together these used 53 vCPU-minutes."]}}